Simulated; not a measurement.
{"film": "amorphous In–Ga–Zn oxide (In:Ga:Zn = 10:1:1)", "defect": "one added H", "method": "Plane-wave PAW DFT in VASP 6.6.1, with the potentials In_d, Ga_d_GW, Zn, O and H, at 450 eV, in a periodic amorphous cell of about 72 metal atoms, made self-consistent at the one k-point (¼, ¼, ¼). Each run begins with a rough one in PBEsol, which in a charged cell gives a BRMIX warning, as it starts from neutral atoms. Every run is a single point at a structure that r²SCAN relaxed in our DFT code, in a cell that a learned potential had quenched. A defect's structure is a minimum from a search about one site. It needn't be the lowest there, nor its charge the stable one. The cell has one defect for about 100 O, and a uniform background cancels any charge. Its O are matched to the perfect film's by the least movement, which also names any vacant site, and a distance from the defect is from the nearest of that site and its H. r²SCAN and LAK are meta-GGAs, and HSE06 is a screened hybrid. A shift is a core electron's binding energy, as XPS sees it, less its element's mean in the perfect cell. An initial-state shift has no hole, and is that of the depth of r²SCAN's 1s level, for the metals too. A shift with the hole comes from the cost in total energy of taking an electron from one atom's O 1s, In 3d, Ga 2p or Zn 2p shell and out of the cell, while the valence electrons relax, without spin, and the atoms and the other core electrons are held. That cost less the 1s level's depth is set against its mean over eight O, or two atoms of that metal, drawn at random from the perfect cell, and the difference is added to the initial-state shift. A defect's cell is aligned with the perfect one on the levels of the half of the atoms that lie furthest from the defect. The atoms described are any hydroxyl's O, the nearest metal to any H on metal and, where electrons are trapped, the nearby metal or pair of metals whose spheres gain most s electrons in r²SCAN. Beside an H, those must also match the metals that hold the electrons in our DFT code. If that leaves no O or no metal, the most changed one is added, which is that within 4 Å whose 1s level the defect moves most, up or down. In, Ga and Zn count as bonded to O within 2.65, 2.35 and 2.5 Å, and to H within 2.45, 2.2 and 2.25, and H to O within 1.3.", "film's_making": "The film is modelled by 7 cubic, periodic and stoichiometric cells of 177 atoms, with no surface and no hydrogen of their own. A learned potential cooled each from a melt, at 30 K/ps from 1,900 to 700 K, at no pressure. Most compositions were cooled more slowly, but those like this one then tend to crystallise. 1 more of this film's cells was dropped for beginning to crystallise. r²SCAN relaxed the cells to zero pressure, though a cube keeps a shear stress of about 1 GPa, and aged them: it put a vacancy (neutral, and +2) or a proton at each O, or a hydride beside each metal atom, relaxed, undid that and relaxed again, and kept any form that was over 0.04 eV lower with no O–O or metal–metal bond. A wider search can still find lower ones. A sputtered or ALD film isn't made so, and its structure may differ.", "known_errors": "An initial-state shift can have the wrong sign beside a defect: in our first 450 or so defects, r²SCAN's hole added 0.4 to 1.0 eV at a hydroxyl, and took 0.3 to 1.0 eV from a metal with trapped electrons, 0.2 ± 0.1 from a hydride's metal and 0.1 ± 0.2 from an O beside a vacancy. Beside a charged defect that was alone, with no free carriers, the shifts would be roughly 0.2 eV higher for each positive charge and lower for each negative one, which can be 100% of them, and that isn't added. The few drawn atoms leave the zero of the shifts with a hole unsure by about 0.04 eV, or 8% of a shift of 0.5 eV. In five defects' cells, a cutoff of 600 eV or four k-points moved r²SCAN's shifts by at most 0.01 eV, or 2% of their mean size. Between gases, such shifts were within about 5% of those of PySCF with all electrons, though each metal had only two or three gases. No larger cell was tried, and no second code has repeated a film.", "lab_check": "Against hydroxyls' measured O 1s shifts in eight crystalline hydroxides and oxyhydroxides, r²SCAN's were 14% (0.16 eV) off on average, mostly too small, which passes our bar of 25%. LAK's and HSE06's were 12% off. In amorphous InGaZnO₄, ZnGa₂O₄ and ZnAl₂O₄, seven separations of O 1s from a metal's line, less the same in that metal's own oxide, were 92% (0.23 eV) off in r²SCAN, which misses that bar, though the sources themselves scatter by 0.1 to 0.3 eV. The shifts of metal–metal bonds in GaSe and InSe had the right sign and were 33% too small, but are too few for a test. No shift at a vacancy or a hydride was checked.", "series": "XPS shifts: added H atoms in amorphous In–Ga–Zn oxide (In:Ga:Zn = 10:1:1)", "cell": {"name": "cell 3, site 150", "atoms_with_no_defect": "In60 Ga6 Zn6 O105", "side_Å": 13.24, "film's_density_g/cm³": 6.57}, "charge": "+1", "hydrogen_is": "a hydroxyl", "atoms_within_4_Å_of_the_defect_or_described_below,_by_their_numbers_in_this_cell,_xyz_in_Å": "H 177: 0.00 0.00 0.00; O 82: -0.34 -0.10 -0.92; O 150: 1.21 0.71 1.04; Zn 70: 1.94 0.61 -0.78; O 164: 0.29 -2.29 0.78; In 22: -1.19 -2.08 -0.75; In 13: -0.16 2.20 1.43; In 23: -2.12 1.04 -1.36; In 26: 1.61 -0.89 2.26; O 146: -1.14 2.68 -0.42; O 154: -1.38 0.74 2.51; O 110: 2.38 -1.39 -1.13; O 102: -2.33 -1.65 1.04; Ga 65: -2.93 0.01 1.80; O 169: -2.32 -1.08 -2.41; O 77: -3.53 0.70 0.15; Zn 68: -0.92 -2.69 2.27; Zn 67: 1.53 -1.95 -2.69; O 98: 2.17 1.52 -2.62; O 118: 2.10 3.11 -0.30; O 95: -1.28 1.49 -3.26; In 9: 1.97 -3.26 0.15; O 112: 0.13 -3.24 -2.14; O 74: 3.11 -1.98 1.40; O 127: 0.21 -1.74 3.54", "about_this_form": ["The perfect film here is a lower form of the cell, to which the search for this defect led, though the drawn atoms are the first form's."], "atoms": [{"line": "O 1s of atom 82", "is": "a hydroxyl's O", "neighbours_(and_how_many_O_each_metal_has)": "In at 2.16 Å (6 O), In at 2.16 Å (6 O), Zn at 2.39 Å (5 O); H at 0.985 Å", "from_the_defect_Å": 0.98, "in_the_perfect_film": "Zn at 2.04 Å (5 O), In at 2.08 Å (5 O), In at 2.09 Å (6 O)", "moved_from_there_Å": 0.21, "initial-state_shift_in_r²SCAN_eV": 0.35, "of_which_the_change_from_the_perfect_film_eV": 1.04, "shift_with_the_hole_eV": {"r²SCAN": 0.99, "LAK": 1.12, "HSE06": 0.98}}, {"line": "Zn 2p of atom 70", "is": "the most changed metal within 4 Å", "neighbours": "O at 1.96, 2.04, 2.07, 2.07 and 2.39 Å; nearest metal In at 2.97 Å", "from_the_defect_Å": 2.18, "in_the_perfect_film": "O at 1.98, 2.04, 2.05, 2.20 and 2.25 Å; nearest metal Zn at 3.11 Å", "moved_from_there_Å": 0.33, "initial-state_shift_in_r²SCAN_eV": -0.11, "of_which_the_change_from_the_perfect_film_eV": 0.3, "shift_with_the_hole_eV": {"r²SCAN": 0.15, "LAK": 0.17, "HSE06": 0.14}}], "other_atoms_within_4_Å": {"columns": "the atom (and its neighbours), its distance from the defect in Å, its initial-state shift in r²SCAN, and the change in that from the perfect film, in eV", "rows": ["O 150 (In2Zn) 1.75 -0.20 0.40", "O 164 (In3Zn) 2.44 -0.55 0.01", "In 22 (6 O) 2.51 -0.16 0.13", "In 13 (5 O) 2.63 0.04 0.07", "In 23 (6 O, was 5 O) 2.72 0.01 0.04", "In 26 (5 O) 2.91 -0.31 0.19", "O 146 (In3) 2.94 -0.38 -0.11", "O 154 (In2Ga) 2.96 -0.41 0.01", "O 110 (In2Zn2) 2.97 -0.21 0.06", "O 102 (In2GaZn) 3.04 -0.35 -0.06", "Ga 65 (5 O) 3.44 -0.28 0.06", "O 169 (In4) 3.51 0.26 0.04", "O 77 (In2Ga) 3.60 0.27 -0.04", "Zn 68 (5 O) 3.64 -0.37 -0.01", "Zn 67 (4 O) 3.66 0.10 0.05", "O 98 (In3Zn) 3.73 0.34 0.14", "O 118 (In3) 3.77 -0.32 0.11", "O 95 (In4) 3.80 0.62 -0.08", "In 9 (6 O) 3.82 -0.25 0.10", "O 112 (In3Zn) 3.89 0.50 0.34", "O 74 (In3) 3.94 -0.59 0.15", "O 127 (In3Zn) 3.95 -0.23 0.07"]}, "initial-state_shifts_in_r²SCAN_of_the_cell's_104_O_other_than_a_hydroxyl's": {"mean_change_from_the_perfect_film_of_the_14_within_4_Å_eV": 0.08, "greatest_eV": {"here": 0.87, "at_the_same_sites_in_the_perfect_film": 0.88}, "number_over_+0.8_eV": {"here": 1, "at_the_same_sites_in_the_perfect_film": 1}}, "rough_addition_to_the_shifts_beside_the_defect_if_it_were_alone,_with_no_background_or_free_carriers,_as_a_point_charge_in_the_film's_calculated_static_permittivity_eV": 0.17, "mean_seconds_for_one_hole_on_16_vCPUs,_with_the_last_two_starting_from_r²SCAN's_orbitals": {"the start in PBEsol": 354, "r²SCAN": 474, "LAK": 594, "HSE06": 2646}, "run_times": ["r²SCAN ground state, with core levels and field gradients, in VASP, 2 runs (177 to 178 atoms): 689 to 755 s each on 16 vCPUs (AMD EPYC, Intel Xeon).", "single points with a core hole in r²SCAN, then LAK, then HSE06, in VASP, 2 runs (178 atoms): 3,794 to 4,347 s each on 16 vCPUs (AMD EPYC, Intel Xeon).", "LAK ground state, with core levels and field gradients, in VASP (178 atoms): 618 s on 16 vCPUs (AMD EPYC).", "HSE06 ground state, with core levels and field gradients, in VASP (178 atoms): 3,349 s on 16 vCPUs (AMD EPYC)."]}